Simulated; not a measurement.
{"formula": "ZrPd2Zn3", "space_group": "P4mm", "property": "orbital make-up of the electronic states", "method": {"name": "r²SCAN, with Löwdin's projections of the states", "program": "our DFT code", "known_error": "In our tests on 61 crystals, our DFT code and VASP agreed within 0.05 eV on a centre and 1 point on a share nine times in ten, but another choice of orbitals often changes a share by 10 to 60% of itself, and typically moves a centre by 0.1 eV, or by 0.3 for an early metal's d and 0.7 for a metal's p."}, "notes": ["Our DFT code projects the states on free atoms' orbitals, made orthogonal by Löwdin's method, and our own script averages over energy, so counts and shares are approximate."], "caution": "The crystal's structure or ground state is in some doubt; see the notes after the results.", "values": {"filled_shells": null, "shares_at_the_fermi_level_percent": null}, "structure": {"cell": {"a": 3.179, "c": 9.21}, "sites": [["Zr", "1a", 0, 0, 0], ["Pd", "1a", 0, 0, 0.3537], ["Pd", "1b", 0.5, 0.5, 0.8043], ["Zn", "1a", 0, 0, 0.6561], ["Zn", "1b", 0.5, 0.5, 0.2029], ["Zn", "1b", 0.5, 0.5, 0.5009]], "relaxed_in": "r²SCAN", "starting_structure": "a calculated one from the Open Quantum Materials Database"}, "ground_state": {"method": "r²SCAN", "program": "our DFT code", "energy_above_hull_meV_per_atom": 101, "magnetic_order": "ferromagnetic", "kind_of_order_is_decided_in_this_method": false}, "notes_on_the_results": {"notes": ["A run for this analysis departs from the ground state's: a moment differs by 0.64 μB. So one of the two isn't converged, or they are in different states. For that reason its figures, which follow, don't count as the crystal's values. Filled states per atom, of the shells that this analysis covers, with their centre, and in brackets their mean energies around the 10% and the 90% mark: Zr 4d, 3.3 electrons at −1.87 eV (−4.82 to −0.18); Pd 4d, 9.5 electrons at −3.38 eV (−5.15 to −1.99); Zn 3d, 10.0 electrons at −7.49 eV (−8.05 to −6.93). Energies are from the Fermi level, and states are counted down to −12 eV, or −17 for Zr 4d and Zn 3d. A shell may have gaps between its marks, and a little weight in a distant band can pull either one far out.", "A run for this analysis departs from the ground state's: a moment differs by 0.64 μB. So one of the two isn't converged, or they are in different states. For that reason its figures, which follow, don't count as the crystal's values. States at the Fermi level, per eV and per atom of each element: Zr 4d 1.377, Pd 4d 0.197 and Zn 3d 0.010. So the states there are 49% Zr 4d, 14% Pd 4d, 1% Zn 3d and 36% in other orbitals. All the states, of both spins, per eV and atom: 0.470 at the Fermi level. Below it they average 0.624 over 0.3 eV and 0.498 over 1.5 eV, and above it 0.519 and 0.429. Within 1.5 eV of the Fermi level, and averaged over about 0.1 eV, that density is highest (0.65) at −0.15 eV. It is lowest (0.34) at +1.45 eV.", "The remaining notes are on the crystal's structure and ground state.", "The magnetic order is undecided, since the lowest states are too close to rank with confidence. DFT often gives a metal weak moments that the real one lacks, so this one's may not be real."]}, "run_times": {"this_property": ["Our DFT code, r²SCAN single point with density of states, 4 runs (6 atoms, 3,087-point k-mesh for the density of states, spin-polarised): from 39 s (484 k-points) to 2.4 min (1,734 k-points) on 16 vCPUs (Intel Xeon), summing to 6.0 min."]}}